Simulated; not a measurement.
{"formula": "NiSi2P3", "space_group": "Imm2", "property": "orbital make-up of the electronic states", "method": {"name": "r²SCAN, with Löwdin's projections of the states", "program": "our DFT code", "known_error": "In our tests on 61 crystals, our DFT code and VASP agreed within 0.05 eV on a centre and 1 point on a share nine times in ten, but another choice of orbitals often changes a share by 10 to 60% of itself, and typically moves a centre by 0.1 eV, or by 0.3 for an early metal's d and 0.7 for a metal's p."}, "notes": ["Our DFT code projects the states on free atoms' orbitals, made orthogonal by Löwdin's method, and our own script averages over energy, so counts and shares are approximate.", "A shell's centre is the mean energy of the middle 80% of its filled states, over all its element's atoms, and its marks are the means around their 10% and 90% points. Its count includes its share of the bonds, so a formally empty shell has one too.", "Energies are from the Fermi level, and states are counted down to −12 eV, or −17 for Si 3p and P 3p. A shell may have gaps between its marks, so its centre is a mean and needn't be a level. Weight in a distant band can pull a mark far out, and the centre too.", "Densities of states are of both spins, and are converged to about 5%, except beside narrow peaks and in dips. Those at the Fermi level are averaged over about 0.1 eV, so beside a steep edge they take in its tail.", "The rest of the states lies in shells that aren't named, such as most elements' outer s, or in no orbital, as between the atoms. Most metals' empty p shells aren't projected on, so their neighbours' counts and shares take in part of that weight."], "structure": {"cell": {"a": 3.516, "b": 11.079, "c": 5.28}, "sites": [["Ni", "2a", 0, 0, 0], ["Si", "4d", 0, 0.3352, 0.01], ["P", "2b", 0, 0.5, 0.2595], ["P", "4d", 0, 0.1618, 0.241]], "relaxed_in": "r²SCAN", "starting_structure": "a calculated one from the Materials Project"}, "values": {"filled_shells": {"Ni 3d": {"electrons_per_atom": 8.9, "centre_eV": -2.0, "lower_mark_eV": -3.9, "upper_mark_eV": -0.7}, "Si 3p": {"electrons_per_atom": 2.5, "centre_eV": null, "lower_mark_eV": null, "upper_mark_eV": -1.9}, "P 3p": {"electrons_per_atom": 3.7, "centre_eV": -4.46, "lower_mark_eV": -8.0, "upper_mark_eV": -1.6}}, "states_at_the_fermi_level_per_eV_per_atom": 0.21, "mean_states_per_eV_per_atom_in_ranges_from_the_fermi_level": {"−1.5 to 0 eV": 0.56, "−0.3 to 0 eV": 0.29, "0 to 0.3 eV": 0.17, "0 to 1.5 eV": 0.15}, "shares_at_the_fermi_level_percent": {"Ni 3d": 46, "P 3p": 33, "Si 3p": 7, "the rest": 14}, "states_at_the_fermi_level_per_eV_per_atom_of_its_element": {"Ni 3d": 0.57, "Si 3p": 0.04, "P 3p": 0.14}}, "ground_state": {"method": "r²SCAN", "program": "our DFT code", "energy_above_hull_meV_per_atom": 5, "magnetic_order": "none"}, "notes_on_the_results": {"notes": ["Part of Si 3p lies far down, among the s bands, which pull its lower mark down to −12.2 eV, and can pull its centre too, which comes out at −5.87 eV, so neither is given as a value.", "Within 1.5 eV of the Fermi level the density of states, per eV and atom and averaged over about 0.1 eV, is highest (1.04) at −0.90 eV. It stays above half of that from −1.13 to −0.43 eV. Within 1.5 eV of the Fermi level it is lowest (0.10) at +0.95 eV."]}, "run_times": {"this_property": ["Our DFT code, r²SCAN single point with density of states (6 atoms, 11×11×11 k-mesh, 20×20×20 k-mesh for the density of states): 25 s on 16 vCPUs (AMD EPYC)."]}}